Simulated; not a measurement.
{"formula": "RbSrCrF6", "space_group": "Imma", "property": "relaxed structure and formation energy", "method": {"name": "r²SCAN+U (U = 1 eV on Cr)", "program": "dft", "known_error": "On oxides and halides with a U in our tests, it missed measured formation enthalpies by 0.03 eV per atom and volumes by 1% on average. Its competing phases and elements may have used any of our builds. Put on one zero, their energies agreed within 0.13 meV per atom in nine of ten, but about one magnetic run in fifty ended in another state."}, "notes": ["A learned potential took the relaxation's first steps, and DFT finished it. No distortion of lower symmetry was looked for, except any that an order of spins or orbitals brings, so the crystal may be unstable against one.", "The hull is built from a list of measured and predicted phases of these elements, in the same method. Most of those were relaxed by a learned potential and then loosely by DFT, which in a few left the potential's cell as it was.", "The energies of the metals with a U, and of O₂, F₂ and Cl₂, each have a shift that is fitted to measured formation enthalpies.", "In our tests on fluorides of Cr and Co, the method favoured the metal's higher valence by about 0.2 eV per metal atom, which bears on the energy above the hull.", "A label such as F1 counts that element's sites, in the structure's order.", "The formation energy is relative to bcc Rb, fcc Sr (ferromagnetic in r²SCAN, unlike the real metal; the moments lower that metal by about 8 meV per Sr atom), Cr's fitted energy and F₂'s fitted energy.", "Our list of phases has no other structure of this formula, so none was compared.", "In our tests on five chlorides and bromides, the gap in r²SCAN with a U was up to 1.5 eV too narrow. We have tested no fluoride, whose gap may be several eV too narrow.", "r²SCAN+U can choose the wrong magnetic order, or give one to a crystal that really has none."], "caution": "Some of these results are doubtful; see the notes after them.", "structure": {"cell": {"a": 7.373, "b": 7.967, "c": 10.11}, "sites": [["Rb", "4e", 0, 0.25, 0.5949], ["Sr", "4a", 0, 0, 0], ["Cr", "4c", 0.25, 0.25, 0.25], ["F", "4e", 0, 0.25, 0.1876], ["F", "4e", 0, 0.25, 0.8756], ["F", "16j", 0.2136, 0.0821, 0.3798]], "relaxed_in": "r²SCAN+U (U = 1 eV on Cr)", "before_relaxation": {"source": "a calculated one from the Alexandria database", "space_group": "Imma", "cell": {"a": 7.551, "b": 8.07, "c": 10.325}, "sites": [["Rb", "4e", 0, 0.25, 0.5978], ["Sr", "4a", 0, 0, 0], ["Cr", "4c", 0.25, 0.25, 0.25], ["F", "4e", 0, 0.25, 0.1907], ["F", "4e", 0, 0.25, 0.8776], ["F", "16j", 0.2177, 0.0812, 0.3802]]}}, "values": {"formation_energy_eV_per_atom": -3.466, "energy_above_hull_meV_per_atom": 26, "band_gap_eV": 3.06, "gap_is_direct": true, "least_direct_gap_eV": 3.06, "density_g_per_cm3": 3.79, "volume_Å3_per_atom": 16.5, "magnetic_order": "ferromagnetic", "kind_of_order_is_decided_in_this_method": false, "net_moment_μB_per_formula_unit": 3.0, "dimensions_of_bonding": 3, "is_polar": false, "nearest_neighbours_Å": {"Cr–F": 1.89, "Sr–F": 2.36, "Rb–F": 2.84}, "neighbours": {"Rb": "9 F (1 at 2.84, 4 at 3.00 and 4 at 3.09 Å) [2 more F at 3.70 Å]", "Sr": "8 F (2 at 2.36, 4 at 2.52 and 2 at 2.75 Å) [distorted SrF₈ hexagonal bipyramid]", "Cr": "6 F (4 at 1.89 and 2 at 1.95 Å) [CrF₆ octahedron, angles 85 to 95°]", "F1": "2 Cr at 1.95 Å (142° apart) and 2 Sr at 2.75 Å", "F2": "2 Sr at 2.36 Å (115° apart) and 1 Rb at 2.84 Å", "F3": "1 Cr at 1.89 Å, 1 Sr at 2.52 Å and 2 Rb at 3.00 and 3.09 Å"}, "shortest_distances_of_other_pairs_Å": {"Cr–Cr": 3.69, "Sr–Cr": 3.71, "Rb–Cr": 3.94, "Sr–Sr": 3.98}, "lowest_mixture_of_other_formulas": [{"formula": "Rb2CrF5", "space_group": "Pnma", "share_of_atoms": 0.444, "formation_energy_eV_per_atom": -3.13, "structure_is_from": "the Materials Project"}, {"formula": "SrCrF5", "space_group": "P2_12_12_1", "share_of_atoms": 0.389, "formation_energy_eV_per_atom": -3.578, "structure_is_by_analogy": true}, {"formula": "SrF2", "space_group": "Fm-3m", "share_of_atoms": 0.167, "formation_energy_eV_per_atom": -4.254, "structure_is_from": "the Materials Project"}], "energy_above_that_mixture_meV_per_atom": 26}, "notes_on_the_results": {"notes": ["Another state ties with parallel spins, which are shown by convention.", "Through its 8 F, Sr shares edges with 2 Sr and 4 Cr. Through its 6 F, Cr shares edges with 4 Sr, and corners with 2 Cr (Cr–F–Cr 142°). That count leaves out Rb.", "The magnetic order is undecided, since the lowest states are too close to rank with confidence.", "The gap depends on the order: in r²SCAN+U and on the same k-points, another state, with opposed spins and no net moment, has a gap that is 0.06 eV wider.", "Occupations of the d shells' natural orbitals, out of 1 for each spin, with U = 1 eV on Cr: Cr, majority 0.98 × 2, 0.97, 0.26, 0.22 and minority 0.22, 0.18, 0.10, 0.08 × 2.", "The band gap is direct, at Γ. Both edges of the gap belong to the majority spin."]}, "run_times": {"relaxation_and_ground_state": ["The learned potential PET-OMat, first guess at the structure, which DFT may not use (18 atoms): 16 s on 4 vCPUs (Intel Xeon).", "r²SCAN+U single point, 7 runs (18 atoms): from 12 s (3×3×3 k-mesh, light settings) to 35 s (4×4×4 k-mesh, spin-polarised, light settings) on 4 vCPUs (Intel Xeon), summing to 2.8 min.", "r²SCAN+U single point, 9 runs (spin-polarised): from 12 s (36 atoms, 24 k-points, light settings) to 60 s (72 atoms, 12 k-points, light settings) on 16 vCPUs, summing to 3.2 min.", "r²SCAN+U relaxation (18 atoms, 3×3×3 k-mesh, spin-polarised, 6 steps): 10 s on 16 vCPUs (Intel Xeon).", "r²SCAN+U single point with band energies, 2 runs (18 atoms, 144 k-points, spin-polarised): 20 s (bands at 27 k-points) and 33 s (bands at 54 k-points) on 16 vCPUs (Intel Xeon).", "Together these used 80 vCPU-minutes."]}}